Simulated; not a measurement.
{"material": "amorphous SiO₂/largely crystalline HfO₂ with an oxide layer of Nb, at 10.9×10¹⁴ cations/cm²", "family": "thinner and thicker dipole layers between amorphous silica and largely crystalline hafnia", "design": {"dopant": "Nb", "codopant": null, "share": 50, "cations": 12}, "added_cations_1e14_per_cm2": {"Nb": 10.88}, "method": "Learned potentials made this structure. NEP89 quenched the two films, and PET-MAD relaxed them, and then, with every mass set to 25 u, melted the middle of the stack at 5000 K, held it at 3200 K for 4.5 ps, cooled it to 1400 K in 9 ps and then to 100 K, and relaxed it. r²SCAN at 500 eV (PAW, Γ point, dipole correction) then relaxed it for up to 12 steps, towards 0.12 eV/Å. Atoms tagged 0 stayed where the potentials put them, and those tagged 2 moved as one body. The undoped stacks' and crystalline oxides' values were calculated beforehand in the DFT code, with the same PAW files. A threshold shift is the vacuum step of a blank, which is the same stack with a layer of HfO₂, less this stack's. The blank's layer has as many cations as this one. What HSE06 adds to the blank is taken from a blank with eight. No cell was tested for whether bonds still join the silica to the hafnia.", "check_against_measurements": "At this dose the method failed its check. With La, Al and Y, mean shifts from the blank were 0.37 V off, where predicting no shift gives 0.29, though the three came out in the measured order. From the stack with no layer, which wasn't the check's zero, they were 0.20 V off. The measured values were interpolated or scaled from other doses, and the other elements and quantities are unchecked at this one. No measured shift was compared for Nb.", "limits": "There is no silicon channel, gate metal or fixed charge, and the layer was put at the interface by hand. The potentials have no explicit long-range electrostatics. PET-MAD's energies favour large dipoles more than r²SCAN's do, so it probably exaggerates differences between layers. The slab's free faces can set its gap. The melt's height is fixed by an assumed volume for each oxide, which the added thickness mostly repeats.", "note": "This is one small glass. Its step scatters from glass to glass by 0.6 to 1.2 V, depending on the layer, so only the mean of many is a prediction. A state's shares are as the DFT code divides it among the atoms, and another division would give other shares.", "zero_of_the_shifts": "The blank only adds HfO₂ to HfO₂, which should shift nothing, yet its vacuum step lies 0.41 ± 0.05 V from that of the stack with no layer, for an unknown cause. So the zero of these shifts is unsure by about that much, and those from the blank were mostly more negative than the measured ones.", "threshold_shift_of_all_cells_V": {"mean": -0.447, "standard_error": 0.063, "cells": 127, "mean_from_the_stack_with_no_layer": -0.03}, "r2SCAN": {"vacuum_step_hafnia_less_silica_eV": -1.055, "slab_gap_eV": 2.953, "highest_filled_state_shares": {"O": 0.94, "Si": 0.0, "Hf": 0.06, "Nb": 0.0}, "lowest_empty_state_shares": {"O": 0.31, "Si": 0.01, "Hf": 0.01, "Nb": 0.67}, "threshold_shift_V": -1.736, "largest_force_left_eV_per_angstrom": 0.082, "dopants": {"Nb": {"effective_coordination_number": 4.9, "oxygen_bond_angstrom": 1.936, "share_of_its_oxygens_on_Si": 0.25, "share_of_its_oxygens_on_Hf": 0.43}}, "Si_O_Si_bridges": 42, "oxygens_on_one_Si": 12, "O_O_bonds": 0}, "structure_from_the_learned_potentials": {"cell_angstrom": [10.5, 10.5, 31.0], "elements": "O O O O O O Si O O O O Si O Si O O O O O O Si Si O O O Si O O Si Si O O Si O O O Si Si O O O Si O Si O Si O O O O O Si Si Si O O Si Si O Si O Si O Si O O O Si O O O Si O Hf Hf O O Hf O Hf Hf O O Hf O O Hf O O O O O Hf Hf Hf O O O O O O Hf O Hf O O O Hf O Hf O Hf Hf Hf O O Hf O O O O O O Hf O O O O O O O O Hf O O O Hf Hf O O Hf Hf O O O Nb O Nb O O Nb O O O O Nb O O O Nb O O O O O O Nb O O O Nb O O Nb O O O Nb O O Nb Nb O O Nb O", "tags": "011100101001001010101011100101000010110010110100011001110010010011011101122211221122222221111111222122221222111221111121211112221121122121222111111111111111111111111111111111111111111111", "positions_angstrom": [[5.513, 0.102, 5.326], [9.821, 0.527, 9.65], [0.394, 6.487, 12.461], [7.34, 7.95, 13.627], [1.048, 9.253, 6.089], [4.401, 6.578, 8.214], [4.322, 3.565, 9.413], [0.268, 1.223, 5.284], [4.761, 1.019, 12.377], [9.171, 1.807, 7.271], [7.974, 6.078, 5.156], [5.197, 2.456, 13.093], [6.774, 4.021, 6.135], [9.333, 6.546, 7.898], [7.744, 3.799, 15.618], [2.059, 8.61, 8.403], [8.197, 8.921, 9.921], [5.366, 3.629, 8.216], [9.285, 6.584, 9.478], [2.837, 3.448, 8.776], [5.293, 7.563, 9.099], [8.251, 4.642, 5.935], [4.506, 4.859, 10.37], [8.338, 6.851, 11.73], [6.773, 2.676, 12.8], [6.03, 10.327, 8.34], [4.247, 4.987, 6.172], [5.878, 0.107, 9.957], [10.263, 1.562, 8.423], [2.779, 8.792, 9.886], [8.074, 7.434, 7.343], [4.642, 2.486, 5.917], [9.298, 1.867, 5.651], [9.106, 3.44, 5.213], [8.105, 0.517, 11.556], [2.879, 0.58, 5.825], [4.546, 0.712, 10.752], [1.539, 6.408, 11.297], [4.71, 0.629, 7.799], [7.489, 8.835, 5.23], [1.471, 2.936, 11.155], [4.408, 0.924, 6.209], [1.749, 7.934, 10.804], [0.349, 2.958, 12.33], [7.22, 0.104, 7.286], [4.312, 5.164, 11.947], [5.75, 8.758, 8.103], [9.016, 5.047, 7.324], [2.831, 7.26, 6.269], [1.317, 5.309, 10.084], [3.19, 10.323, 10.388], [1.318, 0.357, 6.205], [1.547, 7.996, 6.995], [1.479, 3.709, 9.704], [7.58, 9.035, 16.485], [6.577, 6.875, 9.776], [7.268, 7.373, 5.91], [4.265, 6.544, 6.592], [1.778, 7.464, 14.346], [5.257, 3.793, 6.604], [1.049, 0.831, 7.742], [5.886, 7.174, 13.682], [5.643, 7.14, 5.95], [7.098, 10.354, 5.674], [4.479, 2.227, 10.251], [4.222, 8.081, 10.177], [0.276, 7.023, 7.278], [9.096, 10.013, 10.718], [5.511, 6.098, 12.505], [0.221, 3.036, 8.938], [8.124, 0.929, 5.012], [8.054, 7.318, 10.235], [2.228, 10.362, 18.065], [0.358, 1.879, 25.557], [0.359, 7.134, 25.555], [5.611, 3.032, 25.978], [6.006, 7.222, 21.412], [5.703, 3.705, 20.09], [9.112, 8.283, 25.98], [9.11, 9.719, 24.451], [0.231, 0.677, 21.776], [1.562, 5.909, 18.693], [2.104, 8.281, 25.981], [7.358, 7.135, 25.56], [7.358, 0.63, 23.97], [3.858, 0.629, 23.968], [2.109, 4.468, 24.458], [5.609, 8.283, 25.988], [9.109, 5.841, 25.928], [2.837, 4.199, 17.425], [0.152, 4.345, 20.135], [7.499, 4.746, 20.288], [5.346, 8.875, 20.502], [7.342, 9.937, 18.393], [7.502, 0.617, 21.893], [7.521, 1.041, 17.062], [7.362, 3.356, 24.164], [3.859, 5.881, 23.973], [0.362, 5.872, 23.976], [9.795, 9.116, 11.902], [0.36, 3.346, 24.166], [3.858, 7.132, 25.56], [5.606, 0.592, 25.925], [2.108, 9.717, 24.45], [5.621, 4.737, 22.28], [0.359, 8.596, 24.157], [2.112, 5.839, 25.93], [5.61, 4.472, 24.454], [1.946, 2.341, 15.349], [3.581, 1.053, 21.907], [9.11, 9.949, 22.352], [5.608, 9.72, 24.456], [9.112, 4.47, 24.457], [3.985, 5.93, 21.86], [9.539, 6.175, 14.515], [7.243, 9.848, 20.378], [6.35, 7.35, 16.88], [3.691, 7.908, 21.677], [2.107, 3.028, 25.986], [9.362, 9.931, 18.074], [3.859, 3.355, 24.169], [4.159, 5.19, 19.974], [1.216, 2.392, 18.309], [0.294, 5.728, 21.758], [2.193, 5.036, 22.305], [9.108, 0.589, 25.924], [3.86, 8.603, 24.171], [0.358, 0.622, 23.972], [1.816, 1.878, 21.81], [9.127, 4.526, 22.327], [7.358, 5.882, 23.976], [9.894, 1.522, 19.845], [7.524, 6.052, 21.851], [9.109, 3.031, 25.983], [5.607, 5.841, 25.928], [8.229, 0.993, 14.545], [7.359, 1.886, 25.553], [8.936, 3.229, 20.675], [7.358, 8.603, 24.169], [2.107, 0.587, 25.922], [3.858, 1.882, 25.554], [6.411, 2.516, 16.482], [0.772, 9.988, 20.079], [5.973, 3.326, 18.147], [4.562, 2.442, 21.04], [2.227, 8.777, 20.649], [10.499, 0.739, 16.452], [0.848, 4.247, 18.221], [0.793, 4.05, 13.424], [2.85, 5.875, 12.146], [1.213, 5.628, 14.358], [9.206, 6.97, 21.622], [5.152, 5.935, 17.64], [2.878, 9.962, 15.477], [9.491, 4.088, 17.758], [3.44, 6.266, 18.256], [0.561, 5.058, 16.144], [2.909, 4.923, 14.795], [6.416, 8.147, 18.762], [8.474, 1.802, 12.815], [3.685, 10.194, 20.459], [9.157, 1.968, 22.201], [5.304, 10.439, 18.522], [10.449, 1.542, 13.022], [1.251, 7.266, 20.898], [2.925, 7.085, 16.626], [9.226, 7.699, 13.181], [7.163, 2.188, 20.575], [5.607, 10.171, 22.276], [9.291, 3.319, 11.896], [8.989, 10.29, 15.861], [9.617, 9.035, 14.631], [5.878, 6.469, 15.119], [3.338, 8.256, 15.132], [8.146, 6.378, 17.023], [1.94, 9.812, 22.329], [3.542, 7.95, 19.198], [3.279, 3.272, 15.799], [5.07, 2.618, 14.738], [4.628, 8.234, 13.714], [0.416, 0.631, 18.401], [3.905, 10.414, 17.278], [4.322, 1.678, 16.783], [4.276, 3.696, 12.626], [8.99, 5.074, 16.148], [4.815, 8.808, 16.511]]}, "structure_after_r2SCAN": {"cell_angstrom": [10.5, 10.5, 31.0], "elements": "O O O O O O Si O O O O Si O Si O O O O O O Si Si O O O Si O O Si Si O O Si O O O Si Si O O O Si O Si O Si O O O O O Si Si Si O O Si Si O Si O Si O Si O O O Si O O O Si O Hf Hf O O Hf O Hf Hf O O Hf O O Hf O O O O O Hf Hf Hf O O O O O O Hf O Hf O O O Hf O Hf O Hf Hf Hf O O Hf O O O O O O Hf O O O O O O O O Hf O O O Hf Hf O O Hf Hf O O O Nb O Nb O O Nb O O O O Nb O O O Nb O O O O O O Nb O O O Nb O O Nb O O O Nb O O Nb Nb O O Nb O", "tags": "011100101001001010101011100101000010110010110100011001110010010011011101122211221122222221111111222122221222111221111121211112221121122121222111111111111111111111111111111111111111111111", "positions_angstrom": [[5.513, 0.102, 5.326], [9.818, 0.53, 9.647], [0.433, 6.488, 12.472], [7.378, 7.924, 13.652], [1.048, 9.253, 6.089], [4.401, 6.578, 8.214], [4.322, 3.564, 9.413], [0.268, 1.223, 5.284], [4.791, 1.027, 12.371], [9.171, 1.807, 7.271], [7.974, 6.078, 5.156], [5.252, 2.465, 13.068], [6.774, 4.021, 6.135], [9.333, 6.546, 7.898], [7.808, 3.802, 15.598], [2.059, 8.61, 8.403], [8.202, 8.926, 9.944], [5.366, 3.629, 8.216], [9.284, 6.59, 9.476], [2.837, 3.448, 8.776], [5.303, 7.559, 9.099], [8.251, 4.642, 5.935], [4.521, 4.857, 10.367], [8.357, 6.849, 11.743], [6.813, 2.701, 12.73], [6.03, 10.327, 8.34], [4.247, 4.987, 6.172], [5.89, 0.111, 9.953], [10.263, 1.562, 8.423], [2.791, 8.789, 9.885], [8.074, 7.434, 7.343], [4.642, 2.486, 5.917], [9.298, 1.867, 5.651], [9.106, 3.44, 5.213], [8.13, 0.508, 11.589], [2.879, 0.58, 5.825], [4.562, 0.713, 10.753], [1.564, 6.4, 11.302], [4.71, 0.629, 7.799], [7.489, 8.835, 5.23], [1.5, 2.916, 11.146], [4.408, 0.924, 6.209], [1.773, 7.923, 10.802], [0.388, 2.946, 12.335], [7.22, 0.104, 7.286], [4.342, 5.163, 11.946], [5.75, 8.758, 8.103], [9.016, 5.047, 7.324], [2.831, 7.26, 6.269], [1.325, 5.3, 10.094], [3.204, 10.318, 10.391], [1.318, 0.357, 6.205], [1.547, 7.996, 6.995], [1.483, 3.702, 9.706], [7.64, 9.036, 16.519], [6.588, 6.878, 9.781], [7.268, 7.373, 5.91], [4.265, 6.544, 6.592], [1.847, 7.448, 14.362], [5.257, 3.793, 6.604], [1.049, 0.831, 7.742], [5.913, 7.173, 13.688], [5.643, 7.14, 5.95], [7.098, 10.354, 5.674], [4.486, 2.223, 10.241], [4.235, 8.078, 10.176], [0.276, 7.023, 7.278], [9.111, 10.016, 10.736], [5.535, 6.096, 12.512], [0.222, 3.036, 8.937], [8.124, 0.929, 5.012], [8.064, 7.324, 10.253], [2.332, 10.346, 18.084], [0.424, 1.737, 25.594], [0.425, 6.992, 25.592], [5.678, 2.89, 26.016], [6.092, 7.085, 21.421], [5.785, 3.575, 20.112], [9.179, 8.142, 26.017], [9.176, 9.577, 24.488], [0.315, 0.531, 21.811], [1.633, 5.83, 18.706], [2.17, 8.139, 26.018], [7.424, 6.993, 25.597], [7.424, 0.488, 24.008], [3.924, 0.488, 24.006], [2.175, 4.326, 24.496], [5.675, 8.141, 26.025], [9.175, 5.699, 25.966], [2.918, 4.154, 17.432], [0.188, 4.258, 20.144], [7.569, 4.613, 20.326], [5.437, 8.734, 20.544], [7.408, 9.923, 18.43], [7.578, 0.489, 21.934], [7.631, 1.042, 17.094], [7.428, 3.214, 24.201], [3.925, 5.739, 24.01], [0.428, 5.73, 24.013], [9.831, 9.113, 11.899], [0.426, 3.205, 24.203], [3.924, 6.99, 25.597], [5.672, 0.45, 25.962], [2.174, 9.575, 24.487], [5.683, 4.594, 22.303], [0.425, 8.454, 24.194], [2.178, 5.697, 25.967], [5.676, 4.33, 24.491], [2.037, 2.335, 15.328], [3.674, 0.9, 21.934], [9.175, 9.816, 22.378], [5.674, 9.578, 24.493], [9.179, 4.328, 24.494], [4.034, 5.764, 21.885], [9.598, 6.178, 14.522], [7.314, 9.741, 20.405], [6.429, 7.34, 16.882], [3.759, 7.744, 21.705], [2.173, 2.887, 26.024], [9.442, 9.884, 18.073], [3.925, 3.213, 24.206], [4.237, 5.066, 19.982], [1.271, 2.342, 18.302], [0.352, 5.61, 21.801], [2.249, 4.892, 22.335], [9.174, 0.447, 25.961], [3.926, 8.461, 24.208], [0.424, 0.48, 24.009], [1.902, 1.713, 21.836], [9.194, 4.384, 22.364], [7.424, 5.74, 24.013], [9.991, 1.42, 19.867], [7.593, 5.908, 21.898], [9.175, 2.889, 26.021], [5.673, 5.699, 25.965], [8.272, 1.022, 14.575], [7.425, 1.744, 25.59], [9.008, 3.104, 20.719], [7.424, 8.461, 24.206], [2.174, 0.445, 25.959], [3.924, 1.74, 25.592], [6.503, 2.484, 16.47], [0.88, 9.877, 20.082], [6.068, 3.263, 18.146], [4.656, 2.285, 21.064], [2.312, 8.628, 20.68], [10.591, 0.702, 16.47], [0.889, 4.196, 18.233], [0.859, 4.032, 13.426], [2.876, 5.867, 12.146], [1.281, 5.611, 14.366], [9.266, 6.838, 21.696], [5.275, 5.891, 17.671], [2.922, 9.936, 15.505], [9.551, 4.066, 17.732], [3.54, 6.153, 18.243], [0.62, 5.049, 16.137], [2.979, 4.908, 14.792], [6.443, 8.137, 18.75], [8.507, 1.812, 12.838], [3.77, 10.046, 20.482], [9.239, 1.825, 22.225], [5.387, 10.474, 18.529], [10.483, 1.529, 13.02], [1.299, 7.135, 20.902], [3.051, 7.046, 16.639], [9.268, 7.696, 13.189], [7.251, 2.052, 20.58], [5.678, 10.033, 22.311], [9.339, 3.325, 11.911], [9.051, 10.298, 15.892], [9.628, 9.031, 14.631], [5.858, 6.478, 15.132], [3.407, 8.246, 15.143], [8.228, 6.382, 17.026], [2.01, 9.642, 22.357], [3.609, 7.82, 19.22], [3.368, 3.259, 15.789], [5.157, 2.614, 14.707], [4.677, 8.259, 13.701], [0.506, 0.558, 18.434], [4.006, 10.41, 17.285], [4.431, 1.661, 16.742], [4.307, 3.696, 12.62], [9.052, 5.073, 16.133], [4.896, 8.819, 16.51]]}, "run_times": ["melt and quench of 2 cells with the learned potential PET-MAD, 64 runs (186 atoms): 3,165 to 6,610 s each on 4 vCPUs (AMD EPYC, Intel Xeon).", "r²SCAN relaxation, 128 runs (186 atoms): 113 to 1,153 s each on 16 vCPUs (AMD EPYC, Intel Xeon).", "HSE06 single point, 4 runs (186 atoms): 591 to 1,228 s each on 16 vCPUs (AMD EPYC, Intel Xeon)."]}